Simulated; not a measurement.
{"formula": "C5H3ClN2O2", "space_group": "P2_1/c", "property": "spin–orbit splittings at the band edges", "method": {"name": "r²SCAN with spin–orbit coupling", "program": "dft", "known_error": "In our tests on 11 semiconductors with no atom heavier than tellurium, r²SCAN's split-off energies were typically 5% under the measured ones (in Carrier and Wei, arXiv:cond-mat/0403409), while its gaps are usually too narrow, and its spin splittings have had only one test against measurement (Sakano et al., arXiv:1205.3005)."}, "notes": ["The bands, and so the gap, were made self-consistent with spin–orbit coupling, with no atom moved.", "The crystal has an inversion, which with time reversal keeps every level twofold, so no band's spins are split.", "Coordinates of k are in the reciprocal axes of the conventional cell.", "The remaining notes are on the crystal's structure and ground state.", "In a crystal of molecules, the gap in r²SCAN+rVV10 was typically 35 to 45% narrower than by G₀W₀ in our tests."], "structure": {"cell": {"a": 7.223, "b": 11.943, "c": 7.647, "beta": 117.93}, "sites": [["C", "4e", 0.0389, 0.0596, 0.2643], ["C", "4e", 0.1039, 0.7245, 0.4264], ["C", "4e", 0.1151, 0.6099, 0.4042], ["C", "4e", 0.1982, 0.2409, 0.3664], ["C", "4e", 0.1998, 0.1257, 0.4001], ["H", "4e", 0.036, 0.5294, 0.7915], ["H", "4e", 0.2216, 0.7318, 0.0552], ["H", "4e", 0.2421, 0.5616, 0.5155], ["O", "4e", 0.3101, 0.5107, 0.1388], ["O", "4e", 0.4572, 0.6048, 0.8588], ["N", "4e", 0.0484, 0.2115, 0.7078], ["N", "4e", 0.3625, 0.0699, 0.5734], ["Cl", "4e", 0.381, 0.1685, 0.0356]], "relaxed_in": "r²SCAN+rVV10", "starting_structure": "a measured one from the Crystallography Open Database"}, "values": {"r²SCAN_gap_without_the_coupling_eV": 2.76, "r²SCAN_gap_with_the_coupling_eV": 2.76, "valence_top_at": "near k = (0.58, 0, −0.21)", "conduction_bottom_at": "zone-boundary point k = (0.5, 0, 0)", "valence_spin_splitting_meV": 0, "valence_spin_splitting_coefficient_α_eV_Å": 0, "conduction_spin_splitting_meV": 0, "conduction_spin_splitting_coefficient_α_eV_Å": 0}, "ground_state": {"method": "r²SCAN+rVV10", "program": "dft", "energy_above_hull_meV_per_atom": 521, "magnetic_order": "none"}, "notes_on_the_results": {"notes": ["Without the coupling, neither edge is a threefold level that lies clear of the other bands, so no split-off energy is given.", "The remaining notes are on the crystal's structure and ground state.", "Its volume ends 8% smaller than in the measured structure from which it began. The calculation leaves out thermal and zero-point expansion.", "Another structure of this formula, a measured one (COD 2225471) in space group P1, made of separate C₅H₃O₂N₂Cl molecules whose atoms are bonded differently, lies 19 meV per atom below the crystal."]}, "run_times": {"this_property": ["r²SCAN single point, 2 runs (52 atoms): 6 s (18 k-points) and 11 s (90 k-points) on 16 vCPUs (AMD EPYC).", "r²SCAN single point with band energies, 2 runs (52 atoms, 18 k-points): 11 s (bands at 29 k-points) and 21 s (bands at 61 k-points) on 16 vCPUs (AMD EPYC).", "r²SCAN+SOC single point with band energies (52 atoms, 18 k-points, with a search for the band edges over many further k-points): 18 s on 16 vCPUs (AMD EPYC).", "Together these used 18 vCPU-minutes."]}}